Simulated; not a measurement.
{"material": "KTa₀.₇₅Nb₀.₂₅O₃/K₀.₅Ag₀.₅NbO₃ on LaGa₀.₇₅Lu₀.₂₅O₃(001)", "family": "junctions of perovskite oxides", "design": {"substrate": "LaGa0.75Lu0.25O3", "face": "001", "first": "KTa0.75Nb0.25O3", "second": "K0.5Ag0.5NbO3"}, "junction": "KTa₀.₇₅Nb₀.₂₅O₃/K₀.₅Ag₀.₅NbO₃ on LaGa₀.₇₅Lu₀.₂₅O₃(001)", "structure": "perovskite", "substrate": "LaGa₀.₇₅Lu₀.₂₅O₃", "face": "(001)", "method": {"program": "dft", "version": "0.2.0 for most permittivities and relaxations of superlattices", "settings": "PAW at 520 eV. Each layer is relaxed in r²SCAN as a strained bulk crystal. Its band edges are those of a dielectric-dependent hybrid, which is PBE0 with its share of exact exchange set once to the inverse of the layer's electronic permittivity in r²SCAN. r²SCAN adds the shifts from a finer k-mesh and from spin–orbit coupling. The potentials at the atoms of an r²SCAN superlattice line up the two layers, whose middles are held while the interfaces relax, and the barriers are the mean of its two interfaces'."}, "check_against_measurements": {"summary": "The barrier for holes was compared with five measured junctions (Schafranek et al., 2011; Treske et al., 2015; Baniecki et al., 2017; Kim et al., 2019; Hoffmann et al., 2026), which are too few for a verdict. Two of the five are photoemission values that their authors think 0.3 and 0.4 eV too small, and two more junctions were left out since laboratories disagree. Its mean error was 0.58 eV in a value, more than the measured values' mean size of 0.34 eV, and 0.43 eV in a change between two junctions, which beats predicting no change (0.73 eV) only through one of the five. Two barriers calculated as 1.1 eV were measured as 0.16 and 0.30 eV, and one calculated as −0.54 eV as 0.15 eV. HSE06, which hadn't been chosen beforehand, did better on the same five, with 0.37 eV in a value and 0.16 eV in a change. The barrier for electrons did worse than predicting no change, with a mean error of 1.2 eV on six junctions, whose values were derived from valence offsets and gaps, or from tunnelling fits that their authors call underestimates (Kim et al., 2017 and 2019; Cho et al., 2021). Alloys and the gaps are unchecked.", "properties": {"barrier for holes": {"bar": "missed, with too few cases, an error in a change of 0.43 eV, against a bar of 0.35 and 0.73 for predicting no change, and an error in a value of 0.58 eV, against a bar of 0.17", "least_change_taken_as_resolved": "0.75 eV"}}, "failed": {"barrier for electrons": "an error in a change of 0.83 eV, against a bar of 0.13 and 0.27 for predicting no change"}}, "warnings": "An alloy is one small ordered cell, the interfaces are undoped, and the atoms don't vibrate. Whether a layer could be grown, or would relax its strain, separate or take another structure, is untested. Each bulk layer keeps a centre of inversion, so a ferroelectric is calculated unpolarised. The superlattice's free planes can polarise. In five junctions with a titanate, barring their moves in the plane changed the r²SCAN line-up by up to 0.05 eV. Relaxed in the DFT code's r²SCAN, eleven alloys' lattice constants lay from 0.1% below to 0.8% above the interpolated ones, so an alloy's strains can be out by that much. Two B cations in equal amounts are in rock-salt order, whose gap may be far from a random alloy's. The layers share an AO plane at one interface and a BO₂ plane at the other, and the barriers are the mean of the two. Those planes leave no charge even where the cations' valences differ, so any electron gas is left out.", "definitions": "The barrier for electrons is the second layer's conduction edge less the first's, and that for holes is the first's valence edge less the second's. Of the four methods, the last is the result, and the only one that the check against measurements speaks of. The substrate only sets the lattice in the plane. Strain is positive under tension, against a lattice that in an alloy is interpolated linearly between calculated ones.", "barriers_from_the_first_layer_into_the_second_eV": {"r²SCAN": {"electrons": -0.261, "holes": -0.211}, "HSE06": {"electrons": -0.296, "holes": -0.212}, "dielectric-dependent hybrid": {"electrons": -0.379, "holes": -0.414}, "that hybrid with spin–orbit coupling": {"electrons": -0.346, "holes": -0.426}}, "calculated_alignment": "straddling (type I)", "layers": [{"material": "KTa₀.₇₅Nb₀.₂₅O₃", "is_an_ordered_model_of_an_alloy": true, "strains_along_the_cell_vectors_in_the_plane_percent": [-0.62, -0.62], "principal_strains_in_the_plane_percent": [-0.62, -0.62], "strain_along_the_growth_percent": 0.24, "mean_bonds_A": {"Ta–O": 1.989, "Nb–O": 1.99}, "mean_B_O_B_angles_degrees": {"in the plane": 180.0, "across the plane": 180.0}, "electronic_permittivity_r2scan": 5.09, "share_of_exact_exchange": 0.197, "orbitals_of_the_edges_r2scan": {"valence": {"O 2p": 1.0}, "conduction": {"Ta 5d": 0.441, "Nb 4d": 0.554}}, "gap_eV": {"r²SCAN": 2.322, "HSE06": 3.246, "dielectric-dependent hybrid": 3.535, "that hybrid with spin–orbit coupling": 3.483}, "structure_before_relaxing_A": {"symbols": ["O", "O", "O", "O", "O", "O", "O", "O", "O", "O", "O", "O", "Ta", "Ta", "Ta", "Nb", "K", "K", "K", "K"], "cell": [[5.61, 0.0, 0.0], [0.0, 5.61, 0.0], [0.0, 0.0, 8.012846]], "positions": [[1.26225, 1.54275, -0.200327], [4.06725, 1.26225, 0.200327], [1.54275, 4.34775, -0.200327], [4.34775, 4.06725, 0.200327], [0.280492, 0.0, 2.003211], [2.524508, 2.805, 2.003211], [1.26225, 1.54275, 4.20675], [4.06725, 1.26225, 3.806096], [1.54275, 4.34775, 4.20675], [4.34775, 4.06725, 3.806096], [-0.280492, 0.0, 6.009634], [3.085492, 2.805, 6.009634], [0.0, 0.0, 0.0], [2.805, 2.805, 0.0], [0.0, 0.0, 4.006423], [2.805, 2.805, 4.006423], [2.805, 0.0, 2.003211], [0.0, 2.805, 2.003211], [2.805, 0.0, 6.009634], [0.0, 2.805, 6.009634]]}, "structure_after_relaxing_A": {"symbols": ["O", "O", "O", "O", "O", "O", "O", "O", "O", "O", "O", "O", "Ta", "Ta", "Ta", "Nb", "K", "K", "K", "K"], "cell": [[5.61, 0.0, 0.0], [-0.0, 5.61, 0.0], [-0.0, 4e-06, 8.001797]], "positions": [[1.40223, 1.402327, 8.001767], [4.207685, 1.402229, 3.1e-05], [1.402314, 4.207775, 8.001765], [4.20777, 4.207677, 2.9e-05], [4.3e-05, 4e-06, 2.000879], [2.804964, 2.805007, 1.998377], [1.401797, 1.401825, 4.000925], [4.208178, 1.401796, 4.000873], [1.401822, 4.208208, 4.000924], [4.208203, 4.208179, 4.000872], [5.609957, -0.0, 6.000917], [2.805036, 2.804997, 6.00342], [-0.0, 0.0, 0.0], [2.805, 2.805, 0.0], [-0.0, 2e-06, 4.000898], [2.805, 2.805002, 4.000898], [2.80501, 4e-06, 2.003494], [-7e-06, 2.805011, 2.00349], [2.80499, 0.0, 5.998303], [7e-06, 2.804993, 5.998306]]}}, {"material": "K₀.₅Ag₀.₅NbO₃", "is_an_ordered_model_of_an_alloy": true, "strains_along_the_cell_vectors_in_the_plane_percent": [0.12, 0.12], "principal_strains_in_the_plane_percent": [0.12, 0.12], "strain_along_the_growth_percent": 0.53, "mean_bonds_A": {"Nb–O": 1.986}, "mean_B_O_B_angles_degrees": {"in the plane": 179.8, "across the plane": 179.7}, "electronic_permittivity_r2scan": 6.19, "share_of_exact_exchange": 0.161, "orbitals_of_the_edges_r2scan": {"valence": {"O 2p": 0.831, "Ag 4d": 0.168}, "conduction": {"Nb 4d": 1.0}}, "gap_eV": {"r²SCAN": 1.85, "HSE06": 2.738, "dielectric-dependent hybrid": 2.741, "that hybrid with spin–orbit coupling": 2.712}, "structure_before_relaxing_A": {"symbols": ["O", "O", "O", "O", "O", "O", "O", "O", "O", "O", "O", "O", "Nb", "Nb", "Nb", "Nb", "K", "Ag", "K", "Ag"], "cell": [[5.61, 0.0, 0.0], [0.0, 5.61, 0.0], [0.0, 0.0, 7.918066]], "positions": [[1.26225, 1.54275, -0.197948], [4.06725, 1.26225, 0.197948], [1.54275, 4.34775, -0.197948], [4.34775, 4.06725, 0.197948], [0.280506, 0.0, 1.979517], [2.524494, 2.805, 1.979517], [1.26225, 1.54275, 4.156981], [4.06725, 1.26225, 3.761085], [1.54275, 4.34775, 4.156981], [4.34775, 4.06725, 3.761085], [-0.280506, 0.0, 5.93855], [3.085506, 2.805, 5.93855], [0.0, 0.0, 0.0], [2.805, 2.805, 0.0], [0.0, 0.0, 3.959033], [2.805, 2.805, 3.959033], [2.805, 0.0, 1.979517], [0.0, 2.805, 1.979517], [2.805, 0.0, 5.93855], [0.0, 2.805, 5.93855]]}, "structure_after_relaxing_A": {"symbols": ["O", "O", "O", "O", "O", "O", "O", "O", "O", "O", "O", "O", "Nb", "Nb", "Nb", "Nb", "K", "Ag", "K", "Ag"], "cell": [[5.61, 0.0, 0.0], [0.0, 5.61, 0.0], [0.0, 0.0, 7.966233]], "positions": [[1.40404, 1.400958, 7.964717], [4.208879, 1.403891, -0.005059], [1.401121, 4.206109, 7.971292], [4.20596, 4.209042, 0.001516], [-0.002134, 0.005312, 1.991558], [2.808144, 2.801742, 1.991558], [1.40404, 1.400958, 3.984633], [4.208879, 1.403891, 3.988176], [1.401121, 4.206109, 3.978057], [4.20596, 4.209042, 3.9816], [5.612134, -0.005312, 5.974675], [2.801856, 2.808258, 5.974675], [-0.0, -0.0, -0.0], [2.805, 2.805, -0.0], [-0.0, -0.0, 3.983117], [2.805, 2.805, 3.983117], [2.805208, 0.000707, 1.991558], [0.000509, 2.805576, 1.991558], [2.804792, -0.000707, 5.974675], [-0.000509, 2.804424, 5.974675]]}}], "superlattice": {"thicknesses_A": {"K₀.₅Ag₀.₅NbO₃": 21.9, "KTa₀.₇₅Nb₀.₂₅O₃": 26.0}, "atoms_held": [1, 3, 6, 8, 11, 14, 17, 20, 23, 26, 29, 31, 34, 36, 39, 42, 45, 48, 51, 53, 56, 59, 63, 66, 70, 73, 76, 79, 82, 85, 89, 92, 95, 98, 102, 105, 108, 111, 115, 118], "structure_before_relaxing_A": {"symbols": ["O", "O", "O", "O", "O", "O", "O", "O", "O", "O", "O", "O", "O", "O", "O", "O", "O", "O", "O", "O", "O", "O", "O", "O", "O", "O", "O", "O", "O", "O", "O", "O", "O", "Nb", "Nb", "Nb", "Nb", "Nb", "Nb", "Nb", "Nb", "Nb", "Nb", "Nb", "K", "K", "K", "Ag", "Ag", "Ag", "K", "K", "Ag", "Ag", "Ag", "O", "O", "O", "O", "O", "O", "O", "O", "O", "O", "O", "O", "O", "O", "O", "O", "O", "O", "O", "O", "O", "O", "O", "O", "O", "O", "O", "O", "O", "O", "O", "O", "O", "O", "O", "O", "O", "O", "O", "Ta", "Ta", "Ta", "Ta", "Ta", "Ta", "Ta", "Ta", "Ta", "Ta", "Nb", "Nb", "Nb", "K", "K", "K", "K", "K", "K", "K", "K", "K", "K", "K", "K", "K"], "cell": [[5.61, 0.0, 0.0], [0.0, 5.61, 0.0], [0.0, 1.3e-05, 47.912981]], "positions": [[1.40404, 1.400971, 47.911465], [1.40404, 1.400958, 7.964717], [1.40404, 1.400958, 15.93095], [4.208879, 1.403891, 7.961174], [4.208879, 1.403891, 15.927407], [1.401121, 4.206109, 0.005059], [1.401121, 4.206109, 7.971292], [1.401121, 4.206109, 15.937525], [4.20596, 4.209042, 7.967749], [4.20596, 4.209042, 15.933982], [5.607866, 0.005312, 1.991558], [5.607866, 0.005312, 9.957791], [5.607866, 0.005312, 17.924024], [2.808144, 2.801742, 1.991558], [2.808144, 2.801742, 9.957791], [2.808144, 2.801742, 17.924024], [1.40404, 1.400958, 3.984633], [1.40404, 1.400958, 11.950866], [1.40404, 1.400958, 19.917099], [4.208879, 1.403891, 3.988176], [4.208879, 1.403891, 11.954409], [4.208879, 1.403891, 19.920642], [1.401121, 4.206109, 3.978057], [1.401121, 4.206109, 11.94429], [1.401121, 4.206109, 19.910523], [4.20596, 4.209042, 3.9816], [4.20596, 4.209042, 11.947833], [4.20596, 4.209042, 19.914066], [0.002134, 5.604688, 5.974675], [0.002134, 5.604688, 13.940908], [2.801856, 2.808258, 5.974675], [2.801856, 2.808258, 13.940908], [2.801856, 2.808258, 21.907141], [-0.0, 0.0, -0.0], [-0.0, 5.61, 7.966233], [-0.0, 5.61, 15.932466], [2.805, 2.805, 7.966233], [2.805, 2.805, 15.932466], [-0.0, 5.61, 3.983117], [-0.0, 5.61, 11.94935], [-0.0, 5.61, 19.915583], [2.805, 2.805, 3.983117], [2.805, 2.805, 11.94935], [2.805, 2.805, 19.915583], [2.805208, 0.000707, 1.991558], [2.805208, 0.000707, 9.957791], [2.805208, 0.000707, 17.924024], [0.000509, 2.805576, 1.991558], [0.000509, 2.805576, 9.957791], [0.000509, 2.805576, 17.924024], [2.804792, 5.609293, 5.974675], [2.804792, 5.609293, 13.940908], [5.609491, 2.804424, 5.974675], [5.609491, 2.804424, 13.940908], [5.609491, 2.804424, 21.907141], [1.40223, 1.402324, 23.90756], [1.40223, 1.402328, 31.909357], [1.40223, 1.402332, 39.911154], [4.207685, 1.40223, 23.907621], [4.207685, 1.402234, 31.909418], [4.207685, 1.402238, 39.911215], [4.207685, 1.402229, 3.1e-05], [1.402314, 4.207772, 23.907558], [1.402314, 4.207776, 31.909355], [1.402314, 4.20778, 39.911152], [4.20777, 4.207678, 23.907619], [4.20777, 4.207682, 31.909416], [4.20777, 4.207686, 39.911213], [4.20777, 4.207677, 2.9e-05], [4.3e-05, 5.610005, 25.908469], [4.3e-05, 9e-06, 33.910266], [4.3e-05, 1.3e-05, 41.912063], [2.804964, 2.805008, 25.905967], [2.804964, 2.805012, 33.907764], [2.804964, 2.805016, 41.909561], [1.401797, 1.401826, 27.908515], [1.401797, 1.40183, 35.910312], [1.401797, 1.401834, 43.912109], [4.208178, 1.401797, 27.908463], [4.208178, 1.401801, 35.91026], [4.208178, 1.401805, 43.912057], [1.401822, 4.208209, 27.908514], [1.401822, 4.208213, 35.910311], [1.401822, 4.208217, 43.912108], [4.208203, 4.20818, 27.908462], [4.208203, 4.208184, 35.910259], [4.208203, 4.208188, 43.912056], [5.609957, 5.609997, 21.90671], [5.609957, 5.610001, 29.908507], [5.609957, 5.610005, 37.910304], [5.609957, 5.610009, 45.912101], [2.805036, 2.804998, 29.91101], [2.805036, 2.805002, 37.912807], [2.805036, 2.805006, 45.914604], [0.0, 5.610001, 23.90759], [0.0, 5.610005, 31.909387], [0.0, 5.610009, 39.911184], [2.805, 2.805001, 23.90759], [2.805, 2.805005, 31.909387], [2.805, 2.805009, 39.911184], [2.805, 2.805, 0.0], [0.0, 5.610003, 27.908488], [0.0, 5.610007, 35.910285], [0.0, 5.610011, 43.912082], [2.805, 2.805003, 27.908488], [2.805, 2.805007, 35.910285], [2.805, 2.805011, 43.912082], [2.80501, 5.610005, 25.911084], [2.80501, 9e-06, 33.912881], [2.80501, 1.3e-05, 41.914678], [5.609993, 2.805012, 25.91108], [5.609993, 2.805016, 33.912877], [5.609993, 2.80502, 41.914674], [2.80499, 5.609997, 21.904096], [2.80499, 5.610001, 29.905893], [2.80499, 5.610005, 37.90769], [2.80499, 5.610009, 45.909487], [7e-06, 2.804994, 29.905896], [7e-06, 2.804998, 37.907693], [7e-06, 2.805002, 45.90949]]}, "structure_after_relaxing_A": {"symbols": ["O", "O", "O", "O", "O", "O", "O", "O", "O", "O", "O", "O", "O", "O", "O", "O", "O", "O", "O", "O", "O", "O", "O", "O", "O", "O", "O", "O", "O", "O", "O", "O", "O", "Nb", "Nb", "Nb", "Nb", "Nb", "Nb", "Nb", "Nb", "Nb", "Nb", "Nb", "K", "K", "K", "Ag", "Ag", "Ag", "K", "K", "Ag", "Ag", "Ag", "O", "O", "O", "O", "O", "O", "O", "O", "O", "O", "O", "O", "O", "O", "O", "O", "O", "O", "O", "O", "O", "O", "O", "O", "O", "O", "O", "O", "O", "O", "O", "O", "O", "O", "O", "O", "O", "O", "O", "Ta", "Ta", "Ta", "Ta", "Ta", "Ta", "Ta", "Ta", "Ta", "Ta", "Nb", "Nb", "Nb", "K", "K", "K", "K", "K", "K", "K", "K", "K", "K", "K", "K", "K"], "cell": [[5.61, 0.0, 0.0], [0.0, 5.61, 0.0], [0.0, 1.3e-05, 47.912981]], "positions": [[1.404353, 1.401578, 47.914114], [1.40404, 1.400958, 7.964717], [1.40608, 1.398471, 15.932576], [4.208879, 1.403891, 7.961174], [4.210671, 1.405485, 15.929506], [1.40227, 4.206132, 0.003832], [1.401121, 4.206109, 7.971292], [1.399061, 4.203882, 15.937331], [4.20596, 4.209042, 7.967749], [4.203644, 4.210922, 15.934411], [5.609028, 0.003058, 1.992064], [5.607866, 0.005312, 9.957791], [5.608612, 0.003216, 17.927395], [2.806573, 2.803303, 1.9911], [2.808144, 2.801742, 9.957791], [2.806947, 2.802739, 17.926985], [1.402509, 1.402476, 3.985873], [1.40404, 1.400958, 11.950866], [1.40062, 1.40432, 19.917029], [4.20699, 1.402164, 3.988185], [4.208879, 1.403891, 11.954409], [4.204776, 1.399868, 19.918879], [1.402856, 4.207903, 3.981744], [1.401121, 4.206109, 11.94429], [1.404875, 4.210022, 19.914349], [4.207252, 4.207612, 3.983986], [4.20596, 4.209042, 11.947833], [4.209441, 4.205576, 19.916217], [0.001609, 5.605577, 5.974707], [0.002134, 5.604688, 13.940908], [2.802561, 2.808005, 5.974062], [2.801856, 2.808258, 13.940908], [2.80358, 2.806202, 21.912032], [-0.000449, 0.000247, 0.002521], [0.0, 5.61, 7.966233], [-8.1e-05, 5.609616, 15.93442], [2.805, 2.805, 7.966233], [2.804822, 2.804733, 15.934086], [-4.4e-05, 5.609925, 3.983607], [0.0, 5.61, 11.94935], [-7.8e-05, 5.610042, 19.920321], [2.804843, 2.805106, 3.983366], [2.805, 2.805, 11.94935], [2.805038, 2.804769, 19.91944], [2.804894, 1.2e-05, 1.995692], [2.805208, 0.000707, 9.957791], [2.804958, -0.000112, 17.925974], [-0.000166, 2.80513, 2.005078], [0.000509, 2.805576, 9.957791], [3.9e-05, 2.805047, 17.922026], [2.804915, 5.609976, 5.974999], [2.804792, 5.609293, 13.940908], [5.609737, 2.804758, 5.978712], [5.609491, 2.804424, 13.940908], [5.610121, 2.804203, 21.891392], [1.403251, 1.401545, 23.903847], [1.40223, 1.402328, 31.909357], [1.402262, 1.402324, 39.9117], [4.207114, 1.401971, 23.903038], [4.207685, 1.402234, 31.909418], [4.207645, 1.402286, 39.911655], [4.206799, 1.402911, 0.000859], [1.402985, 4.208382, 23.904869], [1.402314, 4.207776, 31.909355], [1.4023, 4.20773, 39.911746], [4.206839, 4.208504, 23.903917], [4.20777, 4.207682, 31.909416], [4.207675, 4.207707, 39.911771], [4.205824, 4.207876, 0.002122], [-0.000252, 5.610336, 25.905863], [4.3e-05, 5.610009, 33.910266], [-9.7e-05, 0.00012, 41.910978], [2.805217, 2.804805, 25.901773], [2.804964, 2.805012, 33.907764], [2.805021, 2.804884, 41.909945], [1.401866, 1.401928, 27.904911], [1.401797, 1.40183, 35.910312], [1.401854, 1.402073, 43.914173], [4.208208, 1.401889, 27.905099], [4.208178, 1.401801, 35.91026], [4.208006, 1.402026, 43.914329], [1.401907, 4.208133, 27.904724], [1.401822, 4.208213, 35.910311], [1.40187, 4.208036, 43.913773], [4.208265, 4.208065, 27.904863], [4.208203, 4.208184, 35.910259], [4.208022, 4.208029, 43.913973], [5.610674, 5.608927, 21.913333], [5.610051, 5.609939, 29.907499], [5.609957, 5.610005, 37.910304], [5.610231, 5.609569, 45.909483], [2.805007, 2.80504, 29.909733], [2.805036, 2.805002, 37.912807], [2.804755, 2.805637, 45.916715], [0.000112, 5.609936, 23.903109], [0.0, 5.610005, 31.909387], [-3.5e-05, 5.610016, 39.911164], [2.804952, 2.805151, 23.901514], [2.805, 2.805005, 31.909387], [2.804979, 2.805002, 39.911975], [2.804751, 2.804852, 0.003896], [4.2e-05, 5.610022, 27.906403], [0.0, 5.610007, 35.910285], [-3e-05, 5.610003, 43.911499], [2.805068, 2.804999, 27.905695], [2.805, 2.805007, 35.910285], [2.804924, 2.805102, 43.913651], [2.805058, 5.610039, 25.909244], [2.80501, 5.610009, 33.912881], [2.804956, 2.8e-05, 41.915477], [5.61003, 2.805009, 25.902131], [5.609993, 2.805016, 33.912877], [5.609956, 2.805028, 41.915811], [2.804983, 5.60997, 21.904373], [2.805016, 5.609985, 29.904675], [2.80499, 5.610005, 37.90769], [2.804868, 5.610035, 45.913256], [2.1e-05, 2.804998, 29.90432], [7e-06, 2.804998, 37.907693], [-0.000148, 2.805002, 45.919925]]}}, "run_times": ["r²SCAN relaxation of a strained layer in the DFT code, 4 runs (20 atoms): 47 to 119 s each on 16 vCPUs (Intel Xeon).", "r²SCAN bands and permittivity of a strained layer in the DFT code, 2 runs (20 atoms): 82 to 177 s each on 16 vCPUs (AMD EPYC, Intel Xeon).", "r²SCAN, HSE06, dielectric-dependent hybrid and spin–orbit levels of a strained layer in the DFT code, 2 runs (20 atoms): 102 to 271 s each on 16 vCPUs (Intel Xeon).", "r²SCAN relaxation of the superlattice (120 atoms): 280 s on 16 vCPUs (Intel Xeon)."]}